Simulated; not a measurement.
{"formula": "La2Pd4CuSn3", "space_group": "P-4m2", "property": "electric field gradients and quadrupole couplings", "method": {"name": "r²SCAN", "program": "our DFT code", "known_error": "In our tests on 74 crystals, 83 quadrupole couplings of various elements lay typically 10% from the measured ones, and within 25% four times in five, though small ones can be far off."}, "notes": ["The gradients are for atoms at rest. Vzz is the tensor's principal value of largest size. A coupling is the size of eQVzz/h, for the isotope's tabulated quadrupole moment Q (Stone, IAEA, INDC(NDS)-0833, 2021). A site's number counts its element's sites in the structure's order.", "Spin–orbit coupling is left out, which can move the gradients at and beside Sn. In our tests it moved some heavy elements' by next to nothing, and Bi's in Bi₂Se₃ by over half."], "caution": "Some of these results are doubtful; see the notes after them.", "structure": {"cell": {"a": 4.574, "c": 10.419}, "sites": [["La", "2g", 0, 0.5, 0.2562], ["Pd", "1a", 0, 0, 0], ["Pd", "1b", 0.5, 0.5, 0], ["Pd", "2g", 0, 0.5, 0.6201], ["Cu", "1c", 0.5, 0.5, 0.5], ["Sn", "1d", 0, 0, 0.5], ["Sn", "2g", 0, 0.5, 0.8695]], "relaxed_in": "r²SCAN", "starting_structure": "a calculated one from the Alexandria database"}, "values": {"sites": {"La": {"Vzz_1e21_V_per_m2": -2.89, "asymmetry": 0.37, "isotope": "139La", "quadrupole_coupling_size_MHz": 14.4, "highest_NQR_line_MHz": 3.04}, "Pd1": {"Vzz_1e21_V_per_m2": 1.4, "asymmetry": 0.0, "isotope": "105Pd", "quadrupole_coupling_size_MHz": 22.4, "highest_NQR_line_MHz": 6.71}, "Pd2": {"Vzz_1e21_V_per_m2": 1.32, "asymmetry": 0.0, "isotope": "105Pd", "quadrupole_coupling_size_MHz": 21.1, "highest_NQR_line_MHz": 6.32}, "Pd3": {"Vzz_1e21_V_per_m2": 5.59, "asymmetry": 0.9, "isotope": "105Pd", "quadrupole_coupling_size_MHz": 89.2, "highest_NQR_line_MHz": 24.0}, "Cu": {"Vzz_1e21_V_per_m2": 3.8, "asymmetry": 0.0, "Vzz_axis": "along c", "isotope": "63Cu", "quadrupole_coupling_size_MHz": 20.2, "highest_NQR_line_MHz": 10.1}, "Sn1": {"Vzz_1e21_V_per_m2": -3.2, "asymmetry": 0.0}, "Sn2": {"Vzz_1e21_V_per_m2": -0.92, "asymmetry": 0.11}}}, "ground_state": {"method": "r²SCAN", "program": "our DFT code", "energy_above_hull_meV_per_atom": 36, "magnetic_order": "none"}, "notes_on_the_results": {"notes": ["By Löwdin's projections, Cu's d orbitals hold 9.78 electrons, and dxy + dx²−y² − (dxz + dyz)/2 − dz² is 0.00, with z along the axis of Vzz. These counts move charge from anions to cations, so they compare only between sites with like neighbours, and to about 0.03 electron. A positive imbalance makes Vzz more positive, but uneven p orbitals, which aren't counted, often outweigh it.", "The gradient at Pd1, Pd2 and Pd3 is what is left of large parts that cancel. In our repeats of gradients over 0.3 × 10²¹ V/m² that passed our other checks, our DFT code's and VASP's sizes differed by over a quarter at 3 of 36 sites of Pd and 12 of 55 of Pt.", "At La, Pd1, Pd2, Pd3, Sn1 and Sn2, a coarser mesh of k-points may change the gradient by up to a quarter, or by 0.04 × 10²¹ V/m² where it is small.", "Where the asymmetry is near 1, Vzz's sign and axis say little."]}, "run_times": {"this_property": ["Our DFT code, r²SCAN single point with electric field gradients, 2 runs (10 atoms): 21 s (864 k-points) and 36 s (1,800 k-points) on 16 vCPUs (AMD EPYC).", "Our DFT code, r²SCAN single point (10 atoms, 384 k-points): 41 s on 4 vCPUs (AMD EPYC).", "Together these used 18 vCPU-minutes."]}}